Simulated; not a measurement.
{"formula": "YNi2B", "space_group": "P6_222", "property": "electric field gradients and quadrupole couplings", "method": {"name": "r²SCAN", "program": "our DFT code", "known_error": "In our tests on 74 crystals, 83 quadrupole couplings of various elements lay typically 10% from the measured ones, and within 25% four times in five, though small ones can be far off."}, "notes": ["The gradients are for atoms at rest. Vzz is the tensor's principal value of largest size. A coupling is the size of eQVzz/h, for the isotope's tabulated quadrupole moment Q (Stone, IAEA, INDC(NDS)-0833, 2021).", "The gradient at Ni is less sure than the known error says. In our repeats of gradients over 0.3 × 10²¹ V/m² that passed our other checks, our DFT code's and VASP's sizes differed by over a quarter at 17 of 48 sites of Ni and 12 of 44 of Ir, against 4% of all others."], "caution": "Some of these results are doubtful; see the notes after them.", "values": {"sites": {"Y": {"Vzz_1e21_V_per_m2": 3.45, "asymmetry": 0.41}, "Ni": {"Vzz_1e21_V_per_m2": 1.71, "asymmetry": 0.61, "isotope": "61Ni", "quadrupole_coupling_size_MHz": 6.68, "highest_NQR_line_MHz": 3.54}, "B": {"Vzz_1e21_V_per_m2": 0.75, "asymmetry": 0.68, "Vzz_axis": "at right angles to c", "isotope": "11B", "quadrupole_coupling_size_MHz": 0.733, "highest_NQR_line_MHz": 0.394}}}, "structure": {"cell": {"a": 5.081, "c": 7.185}, "sites": [["Y", "3c", 0.5, 0, 0], ["Ni", "6i", 0.1429, 0.2858, 0], ["B", "3d", 0.5, 0, 0.5]], "relaxed_in": "r²SCAN", "starting_structure": "a calculated one from the Alexandria database"}, "ground_state": {"method": "r²SCAN", "program": "our DFT code", "energy_above_hull_meV_per_atom": 13, "magnetic_order": "none"}, "notes_on_the_results": {"notes": ["By Löwdin's projections, B's p orbital along the axis of Vzz holds 0.90 electrons, and the two across it 0.98 each on average. These counts move charge from anions to cations, so they compare only between sites with like neighbours, and to about 0.03 electron. In our tests an imbalance of under 0.2 electron followed the gradient poorly.", "At Y and Ni, a coarser mesh of k-points may change the gradient by up to a quarter, or by 0.04 × 10²¹ V/m² where it is small."]}, "run_times": {"this_property": ["Our DFT code, r²SCAN single point with electric field gradients (12 atoms, 1,521 k-points): 15 s on 16 vCPUs (AMD EPYC).", "Our DFT code, r²SCAN single point with electric field gradients (12 atoms, 700 k-points): 31 s on 4 vCPUs (AMD EPYC).", "Our DFT code, r²SCAN single point (12 atoms, 700 k-points): 41 s on 4 vCPUs (AMD EPYC).", "Together these used 8.8 vCPU-minutes."]}}